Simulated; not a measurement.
{"formula": "Rh3Cu", "space_group": "C2/m", "property": "relaxed structure and formation energy", "method": {"name": "r²SCAN", "program": "dft", "known_error": "On alloys and other crystals with few anions or none in our tests, it missed measured formation enthalpies by 0.05 eV per atom and volumes by 1.5% on average. Its competing phases and elements may have used any of our builds. Put on one zero, their energies agreed within 0.13 meV per atom in nine of ten, but about one magnetic run in fifty ended in another state."}, "notes": ["A learned potential took the relaxation's first steps, and DFT finished it. No distortion of lower symmetry was looked for, except any that an order of spins or orbitals brings, so the crystal may be unstable against one.", "The hull is built from a list of measured and predicted phases of these elements, in the same method. Most of those were relaxed by a learned potential and then loosely by DFT, which in a few left the potential's cell as it was.", "In our tests the cohesive energies of 22 transition metals missed by 0.4 eV per atom on average, and a compound carries its elements' errors in proportion.", "The states at the Fermi level are averaged over about 0.1 eV.", "A label such as Rh1 counts that element's sites, in the structure's order.", "The formation energy is relative to fcc Rh and fcc Cu.", "Our list of phases has no other structure of this formula, so none was compared."], "structure": {"cell": {"a": 8.777, "b": 2.684, "c": 4.583, "beta": 100.43}, "sites": [["Rh", "2a", 0, 0, 0], ["Rh", "4i", 0.2511, 0, 0.7483], ["Cu", "2d", 0, 0.5, 0.5]], "relaxed_in": "r²SCAN", "before_relaxation": {"source": "a calculated one from the Alexandria database", "space_group": "C2/m", "cell": {"a": 8.925, "b": 2.713, "c": 4.637, "beta": 100.49}, "sites": [["Rh", "2a", 0, 0, 0], ["Rh", "4i", 0.2512, 0, 0.7485], ["Cu", "2d", 0, 0.5, 0.5]]}}, "values": {"formation_energy_eV_per_atom": 0.036, "energy_above_hull_meV_per_atom": 36, "cohesive_energy_eV_per_atom": 5.02, "band_gap_eV": 0.0, "states_at_fermi_level_per_eV_per_atom": 0.92, "unenhanced_sommerfeld_coefficient_mJ_per_K2_per_mol_of_atoms": 2.16, "density_g_per_cm3": 11.64, "volume_Å3_per_atom": 13.27, "magnetic_order": "none", "dimensions_of_bonding": 3, "is_polar": false, "nearest_neighbours_Å": {"Rh–Cu": 2.64, "Rh–Rh": 2.64}, "neighbours": {"Rh1": "8 Rh (4 at 2.64, 2 at 2.67 and 2 at 2.68 Å) and 4 Cu at 2.66 Å [cuboctahedron]", "Rh2": "9 Rh (4 at 2.64, 3 at 2.67 and 2 at 2.68 Å) and 3 Cu (1 at 2.64 and 2 at 2.65 Å) [cuboctahedron]", "Cu": "10 Rh (2 at 2.64, 4 at 2.65 and 4 at 2.66 Å) and 2 Cu at 2.68 Å [cuboctahedron]"}, "lowest_mixture_of_other_formulas": [{"formula": "Rh", "share_of_atoms": 0.75}, {"formula": "Cu", "share_of_atoms": 0.25}], "energy_above_that_mixture_meV_per_atom": 36}, "notes_on_the_results": {"notes": ["No lower state came from starting with parallel or opposed spins."]}, "run_times": {"relaxation_and_ground_state": ["The learned potential PET-MAD, first guess at the structure, which DFT may not use (4 atoms): 19 s on 4 vCPUs (AMD EPYC).", "r²SCAN single point, 11 runs: from 8 s (4 atoms, 648 k-points, spin-polarised, light settings) to 39 s (8 atoms, 320 k-points, spin-polarised, light settings) on 4 vCPUs, summing to 4.2 min.", "r²SCAN relaxation, 2 runs (4 atoms, 5 steps): 7 s (768 k-points) and 28 s (4,320 k-points) on 16 vCPUs (Intel Xeon).", "r²SCAN single point with band energies (4 atoms, 960 k-points, bands at 1,059 k-points): 12 s on 16 vCPUs (Intel Xeon).", "Together these used 31 vCPU-minutes."]}}